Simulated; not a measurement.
{"formula": "Ba11Nb6S28", "space_group": "P1", "property": "Bader charges", "method": {"name": "r²SCAN+rVV10, with Bader's analysis of the density", "program": "our DFT code", "known_error": "In our tests on over 100 crystals, our DFT code's and VASP's mean charges of an element differed by 0.01 e in the median, and by about 0.3 e at most, in perchlorates, where our DFT code's match a calculation with all the electrons."}, "notes": ["Sites are numbered by element in the order of the structure's list, and are given only where an element's atoms differ by 0.05 e or more.", "A Bader charge is not an oxidation state: in a salt it's usually smaller, and in an alloy it also counts how the atoms share the space.", "Our own script averages the atoms' charges, and gives any maximum of the density on a bond between two like atoms of a non-metal or metalloid to those atoms."], "caution": "The crystal's structure or ground state is in some doubt; see the notes after the results.", "structure": {"cell": {"a": 6.812, "b": 12.003, "c": 14.406, "alpha": 97.83, "beta": 100.73, "gamma": 90.82}, "sites": [["Ba", "1a", 0, 0, 0], ["Ba", "1a", 0.0969, 0.6539, 0.0177], ["Ba", "1a", 0.1412, 0.3847, 0.2222], ["Ba", "1a", 0.2425, 0.7427, 0.4054], ["Ba", "1a", 0.3408, 0.4448, 0.609], ["Ba", "1a", 0.418, 0.8092, 0.8014], ["Ba", "1a", 0.512, 0.2163, -0.0015], ["Ba", "1a", 0.6646, 0.8635, 0.2193], ["Ba", "1a", 0.7283, 0.2413, 0.4026], ["Ba", "1a", 0.8513, 0.9389, 0.6201], ["Ba", "1a", 0.9383, 0.3017, 0.7953], ["Nb", "1a", 0.1758, 0.047, 0.2643], ["Nb", "1a", 0.2649, 0.1038, 0.4984], ["Nb", "1a", 0.4151, 0.1164, 0.7305], ["Nb", "1a", 0.6663, 0.5441, 0.2847], ["Nb", "1a", 0.8167, 0.6101, 0.5193], ["Nb", "1a", 0.9018, 0.61, 0.7556], ["S", "1a", 0.1091, 0.6959, 0.6115], ["S", "1a", 0.0833, 0.1897, 0.6085], ["S", "1a", 0.1351, 0.8702, 0.1751], ["S", "1a", 0.1788, 0.3902, 0.0038], ["S", "1a", 0.1881, 0.0657, 0.8214], ["S", "1a", 0.2223, 0.5575, 0.8105], ["S", "1a", 0.2328, 0.2428, 0.3971], ["S", "1a", 0.3454, 0.9464, 0.6067], ["S", "1a", 0.345, 0.1362, 0.1724], ["S", "1a", 0.3941, 0.6281, 0.2104], ["S", "1a", 0.4528, 0.3074, 0.7922], ["S", "1a", 0.4641, 0.9961, 0.3825], ["S", "1a", 0.498, 0.4989, 0.4166], ["S", "1a", 0.5123, 0.9337, 0.0161], ["S", "1a", 0.5867, 0.1775, 0.5947], ["S", "1a", 0.6177, 0.687, 0.6362], ["S", "1a", 0.6391, 0.3682, 0.2031], ["S", "1a", 0.5671, 0.7596, 0.0046], ["S", "1a", 0.7369, 0.5426, 0.8579], ["S", "1a", 0.6951, 0.0545, 0.8178], ["S", "1a", 0.7344, 0.7481, 0.4193], ["S", "1a", 0.8348, 0.449, 0.6222], ["S", "1a", 0.8597, 0.1148, 0.2108], ["S", "1a", 0.9642, 0.2682, 0.0129], ["S", "1a", 0.9129, 0.6278, 0.2196], ["S", "1a", 0.9496, 0.8016, 0.831], ["S", "1a", 0.9826, 0.4918, 0.4129], ["S", "1a", 0.9939, 0.9854, 0.4049]], "relaxed_in": "r²SCAN+rVV10", "starting_structure": "a calculated one from the Materials Project"}, "values": {"mean_charges_e": {"Ba": 1.53, "Nb": 2.01, "S": -1.03}, "charges_of_unlike_sites_e": {"Ba1": 1.49, "Ba2": 1.52, "Ba3": 1.52, "Ba4": 1.55, "Ba5": 1.55, "Ba6": 1.51, "Ba7": 1.52, "Ba8": 1.51, "Ba9": 1.55, "Ba10": 1.56, "Ba11": 1.51, "Nb1": 1.99, "Nb2": 2.04, "Nb3": 2.0, "Nb4": 2.0, "Nb5": 2.04, "Nb6": 1.97, "S1": -1.07, "S2": -1.08, "S3": -1.09, "S4": -0.67, "S5": -1.1, "S6": -1.02, "S7": -1.1, "S8": -1.15, "S9": -0.99, "S10": -1.04, "S11": -1.04, "S12": -1.14, "S13": -1.17, "S14": -0.76, "S15": -1.11, "S16": -1.13, "S17": -1.01, "S18": -0.67, "S19": -0.9, "S20": -1.06, "S21": -1.09, "S22": -1.15, "S23": -1.06, "S24": -0.76, "S25": -1.08, "S26": -1.17, "S27": -1.11, "S28": -1.1}, "mean_basin_volumes_Å3": {"Ba": 26.2, "Nb": 11.9, "S": 27.9}}, "ground_state": {"method": "r²SCAN+rVV10", "program": "our DFT code", "energy_above_hull_meV_per_atom": 0, "magnetic_order": "none"}, "notes_on_the_results": {"notes": ["The remaining notes are on the crystal's structure and ground state.", "The crystal's relaxation moved far from the starting structure.", "At its size, the gap in r²SCAN+rVV10 is typically 20 to 40% too narrow, by our tests, and can be under half the real one."]}, "run_times": {"this_property": ["Our DFT code, r²SCAN+rVV10 single point with Bader charges (45 atoms, 48 k-points): 70 s on 16 vCPUs (AMD EPYC)."]}}